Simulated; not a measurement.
{"formula": "BeAl2O4", "space_group": "Pnma", "property": "relaxed structure and ground state", "method": {"name": "PBEsol", "program": "VASP 6.6.1", "in_general": "The crystal is relaxed with density functional theory in VASP, a plane-wave PAW code, using PBEsol, a GGA functional, with spin. DFT starts from a learned potential's guess (PET-MAD or PET-OMat) where that lies near the starting structure, and from the starting structure too where the guess goes far. A few collinear magnetic orders are tried wherever a moment survives, and the relaxation keeps the starting symmetry unless such an order lowers it. All this is at 0 K, for perfectly ordered crystals, without zero-point energy, spin–orbit coupling, a Hubbard U or long-range dispersion forces. VASP gives the energies, forces and stresses, and our own optimiser moves the atoms and the cell, with the stress corrected for the finite cutoff."}, "structure": {"cell": {"a": 9.426, "b": 5.488, "c": 4.437}, "sites": [["Be", "4c", 0.0925, 0.25, 0.4329], ["Al", "4a", 0, 0, 0], ["Al", "4c", 0.2725, 0.25, 0.9949], ["O", "4c", 0.0904, 0.25, 0.787], ["O", "4c", 0.4333, 0.25, 0.2406], ["O", "8d", 0.1635, 0.0157, 0.2565]], "relaxed_in": "PBEsol", "starting_structure": "a measured one from the Crystallography Open Database", "before_relaxation": {"space_group": "Pnma", "cell": {"a": 9.396, "b": 5.471, "c": 4.424}, "sites": [["Be", "4c", 0.0929, 0.25, 0.4333], ["Al", "4a", 0, 0, 0], ["Al", "4c", 0.2731, 0.25, 0.9949], ["O", "4c", 0.0901, 0.25, 0.7874], ["O", "4c", 0.433, 0.25, 0.2422], ["O", "8d", 0.1631, 0.0154, 0.2568]]}}, "values": {"volume_Å3_per_atom": 8.2, "density_g_per_cm3": 3.67, "formation_energy_eV_per_atom": -3.037, "band_gap_eV": 6.26, "least_direct_gap_eV": 6.26, "magnetic_order": "none"}, "measured": ["Measured at 298 K: a = 9.396 Å, b = 5.471 Å and c = 4.424 Å (Hazen and Finger, Physics and Chemistry of Minerals, 1987; COD 9005861). The relaxed volume is 0.9% larger. In the measured cell, the relaxed fractional coordinates put every atom within 0.01 Å of its measured place."], "notes_on_the_results": {"notes": ["Relaxed BeAl₂O₄: space group Pnma, 28 atoms in the primitive cell, 8.20 Å³ per atom, 3.67 g/cm³", "Neighbours: Be has 4 O (1 at 1.57, 2 at 1.65 and 1 at 1.69 Å) [BeO₄ tetrahedron, angles 98 to 119°]. Al1 has 6 O (2 at 1.87, 2 at 1.90 and 2 at 1.92 Å) [AlO₆ octahedron, angles 83 to 97°]. Al2 has 6 O at 1.87 to 2.01 Å [AlO₆ octahedron, angles 79 to 100°]. O1 has 1 Be at 1.57 Å and 3 Al (2 at 1.87 and 1 at 1.95 Å). O2 has 1 Be at 1.69 Å and 3 Al (1 at 1.87 and 2 at 1.90 Å). O3 has 1 Be at 1.65 Å and 3 Al (1 at 1.90, 1 at 1.92 and 1 at 2.01 Å). The shortest Be–Al distance is 2.52 Å, Al–Al 2.74 Å and Be–Be 3.31 Å.", "Formation energy: −3.037 eV per atom, from hcp Be (space group P6_3/mmc), fcc Al (space group Fm-3m) and O₂ molecules.", "Magnetism: no moments survive from a start with parallel spins.", "Band gap (PBEsol): 6.26 eV, direct, at Γ."]}, "run_times": {"this_calculation": ["VASP, PBEsol single point, 2 runs (28 atoms): 40 s (24 k-points, spin-polarised, light settings) and 60 s (80 k-points) on 32 vCPUs.", "The learned potential PET-OMat, finite-difference Hessian to precondition DFT's relaxation (28 atoms): 14 s on 4 vCPUs (AMD EPYC).", "VASP, PBEsol relaxation (28 atoms, 24 k-points, 3 steps): 55 s on 32 vCPUs (Intel Xeon).", "VASP, PBEsol single point with band energies (28 atoms, 48 k-points, bands at 90 k-points): 2.3 min on 32 vCPUs (Intel Xeon).", "Together these used 2.6 vCPU-hours."]}}